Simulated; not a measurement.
{"formula": "LaAgSnSe3", "space_group": "Pnma", "property": "orbital make-up of the electronic states", "method": {"name": "r²SCAN+rVV10, with Löwdin's projections of the states", "program": "our DFT code", "known_error": "In our tests on 61 crystals, our DFT code and VASP agreed within 0.05 eV on a centre and 1 point on a share nine times in ten, but another choice of orbitals often changes a share by 10 to 60% of itself, and typically moves a centre by 0.1 eV, or by 0.3 for an early metal's d and 0.7 for a metal's p."}, "notes": ["Our DFT code projects the states on free atoms' orbitals, made orthogonal by Löwdin's method, and our own script averages over energy, so counts and shares are approximate.", "A shell's centre is the mean energy of the middle 80% of its filled states, over all its element's atoms, and its marks are the means around their 10% and 90% points. Its count includes its share of the bonds, so a formally empty shell has one too.", "Energies are from the valence-band top, and states are counted down to −12 eV, or −17 for La 5d, Sn 5s, Sn 5p and Se 4p. A shell may have gaps between its marks, so its centre is a mean and needn't be a level. Weight in a distant band can pull a mark far out, and the centre too.", "The shares of the highest filled and the lowest empty state are means over any states that are degenerate with them. Those within 0.3 eV can differ, since a flatter band nearby can outweigh that state.", "The rest of the states lies in shells that aren't named, such as most elements' outer s, or in no orbital, as between the atoms. Most metals' empty p shells aren't projected on, so their neighbours' counts and shares take in part of that weight.", "The d shell of La is wide enough to take in part of the neighbours' states, so its weight in the filled states can be too high.", "The f shell of La is empty in the free atom, so its count is mixed in from other states, and its weight in the filled states depends much on the projection.", "r²SCAN puts the empty f levels of La too low, so their share of the lowest empty states can be too high.", "These states are calculated without spin–orbit coupling, which would split Se 4p and Sn 5p.", "The remaining notes are on the crystal's structure and ground state.", "r²SCAN+rVV10 puts Cu's and Ag's filled d levels too high, so such a compound's gap is typically 0.6 to 1.1 eV too narrow, and can close."], "values": {"filled_shells": {"Ag 4d": {"electrons_per_atom": 9.8, "centre_eV": -4.18, "lower_mark_eV": -4.9, "upper_mark_eV": -2.1}, "La 5d": {"electrons_per_atom": 1.8, "centre_eV": null, "lower_mark_eV": null, "upper_mark_eV": -1.2}, "La 4f": {"electrons_per_atom": 0.2, "centre_eV": -1.52, "lower_mark_eV": -3.4, "upper_mark_eV": -0.6}, "Sn 5s": {"electrons_per_atom": 1.9, "centre_eV": -5.98, "lower_mark_eV": -8.3, "upper_mark_eV": -1.2}, "Sn 5p": {"electrons_per_atom": 1.7, "centre_eV": null, "lower_mark_eV": null, "upper_mark_eV": -1.3}, "Se 4p": {"electrons_per_atom": 4.7, "centre_eV": -2.64, "lower_mark_eV": -5.2, "upper_mark_eV": -0.9}}, "shares_within_0.3_eV_of_the_valence_band_top_percent": {"Se 4p": 67, "Ag 4d": 13, "Sn 5s": 7, "Sn 5p": 4, "La 5d": 4, "La 4f": 2, "the rest": 3}, "shares_within_0.3_eV_of_the_conduction_band_bottom_percent": {"Sn 5p": 52, "Se 4p": 11, "La 5d": 7, "La 4f": 4, "Ag 4d": 1, "the rest": 25}, "shares_of_the_highest_filled_state_percent": {"Se 4p": 64, "Ag 4d": 14, "Sn 5s": 8, "La 5d": 5, "Sn 5p": 4, "La 4f": 2, "the rest": 4}, "shares_of_the_lowest_empty_state_percent": {"Sn 5p": 55, "La 5d": 7, "Se 4p": 6, "La 4f": 2, "Ag 4d": 1, "the rest": 29}}, "structure": {"cell": {"a": 11.85, "b": 4.401, "c": 12.026}, "sites": [["Ag", "4c", 0.2463, 0.25, 0.2079], ["La", "4c", 0.4878, 0.25, 0.8181], ["Sn", "4c", 0.335, 0.25, 0.4859], ["Se", "4c", 0.0386, 0.25, 0.1313], ["Se", "4c", 0.2203, 0.25, 0.8265], ["Se", "4c", 0.4031, 0.25, 0.0603]], "relaxed_in": "r²SCAN+rVV10", "starting_structure": "a calculated one from the Open Quantum Materials Database"}, "ground_state": {"method": "r²SCAN+rVV10", "program": "our DFT code", "energy_above_hull_meV_per_atom": 96, "magnetic_order": "none"}, "notes_on_the_results": {"notes": ["Part of La 5d lies far down, among the s bands, which pull its lower mark down to −11.2 eV, and can pull its centre too, which comes out at −3.42 eV, so neither is given as a value.", "Part of Sn 5p lies far down, among the s bands, which pull its lower mark down to −11.2 eV, and can pull its centre too, which comes out at −3.99 eV, so neither is given as a value."]}, "run_times": {"this_property": ["Our DFT code, r²SCAN+rVV10 single point with density of states (24 atoms, 63 k-points, 325-point k-mesh for the density of states): 2.2 min on 16 vCPUs (Intel Xeon)."]}}